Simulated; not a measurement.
{"film": "amorphous Ga–Zn oxide (Ga:Zn = 1:2)", "defect": "one added H", "method": "Plane-wave PAW DFT in VASP 6.6.1, with the potentials In_d, Ga_d_GW, Zn, O and H, at 450 eV, in a periodic amorphous cell of about 72 metal atoms, made self-consistent at the one k-point (¼, ¼, ¼). Each run begins with a rough one in PBEsol, which in a charged cell gives a BRMIX warning, as it starts from neutral atoms. Every run is a single point at a structure that r²SCAN relaxed in our DFT code, in a cell that a learned potential had quenched. A defect's structure is a minimum from a search about one site. It needn't be the lowest there, nor its charge the stable one. The cell has one defect for about 100 O, and a uniform background cancels any charge. Its O are matched to the perfect film's by the least movement, which also names any vacant site, and a distance from the defect is from the nearest of that site and its H. r²SCAN and LAK are meta-GGAs, and HSE06 is a screened hybrid. A quadrupole coupling, as NMR sees it, is C_Q = eQV_zz/h, where V_zz is the largest principal value in size of the electric field gradient at the nucleus, with the atoms at rest and no spin. η is that tensor's asymmetry, from 0 to 1, and near 1 the sign of C_Q means little. Q is 2.85783 for ²H, −25.58 for ¹⁷O, 772 for ¹¹⁵In, 107 for ⁷¹Ga and 122 for ⁶⁷Zn, in mb (Pyykkö, Mol. Phys. 116, 1328, 2018), the last good to 8%. The cores are frozen, so their polarisation is left out. The atoms described are any H, any hydroxyl's O, the nearest metal to any H on metal and, where electrons are trapped, the nearby metal or pair of metals whose spheres gain most s electrons in r²SCAN. Beside an H, those must also match the metals that hold the electrons in our DFT code. If that leaves no O or no metal, the most changed one is added, which is that within 4 Å whose 1s level the defect moves most, up or down. In, Ga and Zn count as bonded to O within 2.65, 2.35 and 2.5 Å, and to H within 2.45, 2.2 and 2.25, and H to O within 1.3.", "film's_making": "The film is modelled by 7 cubic, periodic and stoichiometric cells of 156 atoms, with no surface and no hydrogen of their own. A learned potential cooled each from a melt, at 30 K/ps from 1,900 to 700 K, at no pressure. Most compositions were cooled more slowly, but those like this one then tend to crystallise. 1 more of this film's cells was dropped for beginning to crystallise. r²SCAN relaxed the cells to zero pressure, though a cube keeps a shear stress of about 1 GPa, and aged them: it put a vacancy (neutral, and +2) or a proton at each O, or a hydride beside each metal atom, relaxed, undid that and relaxed again, and kept any form that was over 0.04 eV lower with no O–O or metal–metal bond. A wider search can still find lower ones. A sputtered or ALD film isn't made so, and its structure may differ.", "known_errors": "Against PySCF's r²SCAN with all electrons in 11 small molecules, the gradients at In, Ga and Zn were on average 10 to 12% too small with the usual potentials, and 2 to 4% with semicore ones, which free the next s and p shells. With either they were about 4% too small at O, and 3% too large at H. In four cells of amorphous InGaZnO₄, semicore potentials raised In's by 10%, Ga's by 9% and Zn's by 4%. No value here is corrected for that. In five defects' cells with the usual potentials, a cutoff of 600 eV or four k-points moved an element's in r²SCAN by under 1% on average. No larger cell was tried, and no second code has repeated a film.", "lab_check": "Against seven measured couplings of Zn, Ga and O in crystalline oxides and hydroxides, r²SCAN's median miss was 20%, which misses our bar of 15%, LAK's 20% and HSE06's 18%. r²SCAN's were 20 to 26% too small at three Ga, 43% at the one Zn, and up to 17% too large at three O. With semicore potentials, which we tried afterwards, its median miss was 18%. We found none at In or H, or in a film.", "series": "Quadrupole couplings: added H atoms in amorphous Ga–Zn oxide (Ga:Zn = 1:2)", "cell": {"name": "cell 5, site 116", "atoms_with_no_defect": "Ga24 Zn48 O84", "side_Å": 12.67, "film's_density_g/cm³": 5.14}, "charge": "−1", "hydrogen_is": "a hydroxyl", "atoms_within_4_Å_of_the_defect_or_described_below,_by_their_numbers_in_this_cell,_xyz_in_Å": "H 156: 0.00 0.00 0.00; O 131: 0.19 0.17 0.94; O 87: -1.21 -1.81 -0.38; Ga 13: 1.94 -0.62 1.34; Ga 18: -0.97 -1.85 1.54; Zn 62: 0.71 2.11 1.43; O 116: 2.51 -0.62 -0.66; O 133: 0.42 -0.52 -2.68; Zn 61: -2.73 -0.55 -0.46; O 100: -2.16 0.73 -1.77; O 72: -2.42 -0.38 1.53; O 96: 0.95 -2.34 1.47; Zn 35: -0.32 -2.20 -2.01; Zn 64: -2.11 1.50 1.89; O 140: 2.50 1.34 1.60; Ga 1: 2.25 -0.26 -2.46; Ga 12: -1.23 0.12 -3.20; O 148: 0.62 3.48 0.17; O 127: -0.47 2.09 2.93; O 110: 1.66 -0.27 3.41; O 98: -2.54 2.87 0.49; Zn 67: 0.04 0.67 4.08", "about_this_form": ["Its H is bonded as at charge +1, and metals nearby trap the two further electrons. Except in Ga-rich films with no In, such forms nearly always lie over their site's form at +1 in HSE06, even with the Fermi level at the conduction edge."], "nuclei": [{"nucleus": "²H of atom 156", "is": "a hydroxyl's H", "neighbours_(and_how_many_O_each_metal_has)": "nearest O at 0.970 and 2.21 Å; its O has Ga at 1.96 Å (6 O), Zn at 2.07 Å (4 O)", "C_Q_MHz": {"r²SCAN": 0.285, "LAK": 0.286, "HSE06": 0.287}, "η": {"r²SCAN": 0.02, "LAK": 0.02, "HSE06": 0.03}}, {"nucleus": "¹⁷O of atom 131", "is": "a hydroxyl's O", "neighbours_(and_how_many_O_each_metal_has)": "Ga at 1.96 Å (6 O), Zn at 2.07 Å (4 O); H at 0.970 Å", "from_the_defect_Å": 0.97, "in_the_perfect_film": "Ga at 1.84 Å (5 O), Ga at 1.93 Å (6 O), Zn at 2.05 Å (4 O), Zn at 2.11 Å (4 O)", "moved_from_there_Å": 0.51, "in_the_perfect_film_in_r²SCAN": {"C_Q_MHz": 1.99, "η": 0.83}, "C_Q_MHz": {"r²SCAN": -6.18, "LAK": -6.47, "HSE06": -6.18}, "η": {"r²SCAN": 0.33, "LAK": 0.3, "HSE06": 0.34}}, {"nucleus": "⁶⁷Zn of atom 67", "is": "a metal with a share of the trapped electrons", "neighbours": "O at 1.89 and 1.99 Å; nearest metal Zn at 2.41 Å", "from_the_defect_Å": 4.13, "in_the_perfect_film": "O at 1.94, 1.95, 1.97 and 2.05 Å; nearest metal Zn at 2.74 Å", "moved_from_there_Å": 0.75, "s_electrons_gained_in_r²SCAN": 0.15, "in_the_perfect_film_in_r²SCAN": {"C_Q_MHz": 28.8, "η": 0.37}, "C_Q_MHz": {"r²SCAN": 47.6, "LAK": 48.4, "HSE06": 49.1}, "η": {"r²SCAN": 0.41, "LAK": 0.41, "HSE06": 0.44}}], "other_atoms_within_4_Å": {"columns": "the atom (and its neighbours), its distance from the defect in Å, C_Q in MHz in the perfect film in r²SCAN, the same here in r²SCAN, LAK and HSE06, and η here in r²SCAN", "rows": ["O 87 (GaZn3) 2.21 -2.29 -2.55 -2.45 -2.65 0.76", "Ga 13 (6 O, was 5 O) 2.44 -23.5 -15.1 -15.2 -15.5 0.90", "Ga 18 (5 O, was 6 O) 2.59 -16.8 12.3 12.4 12.8 0.08", "Zn 62 (4 O) 2.64 33.6 27.9 28.5 28.6 0.46", "O 116 (Ga2Zn) 2.67 5.29 4.94 -4.66 5.11 0.99", "O 133 (Ga2Zn) 2.76 4.86 4.98 4.63 5.17 0.82", "Zn 61 (4 O) 2.83 -18.5 -16.7 -16.9 -17.4 0.12", "O 100 (GaZn2) 2.88 5.27 5.02 4.64 5.21 0.85", "O 72 (GaZn3) 2.89 -1.04 1.53 1.51 1.55 0.63", "O 96 (Ga2Zn2) 2.92 3.02 3.33 3.23 3.44 0.40", "Zn 35 (4 O) 3.00 29.6 24.8 25.3 25.3 0.03", "Zn 64 (4 O) 3.20 20.8 16.3 16.7 16.7 0.95", "O 140 (Ga2Zn2) 3.26 1.80 -1.44 -1.34 -1.56 0.97", "Ga 1 (4 O) 3.34 22.7 23.0 23.1 23.9 0.95", "Ga 12 (4 O) 3.43 -19.9 18.7 18.8 19.6 0.73", "O 148 (GaZn2) 3.54 4.81 4.49 4.07 4.68 0.44", "O 127 (Zn4) 3.63 1.33 -1.43 -1.26 -1.49 0.59", "O 110 (GaZn3, was Zn4) 3.80 2.61 -1.73 -1.75 -1.79 0.43", "O 98 (Zn4) 3.86 -1.28 1.32 1.24 1.35 0.88"]}, "run_times": ["r²SCAN ground state, with core levels and field gradients, in VASP, 2 runs (156 to 157 atoms): 430 to 606 s each on 16 vCPUs (AMD EPYC).", "LAK ground state, with core levels and field gradients, in VASP (157 atoms): 552 s on 16 vCPUs (AMD EPYC).", "HSE06 ground state, with core levels and field gradients, in VASP (157 atoms): 2,332 s on 16 vCPUs (AMD EPYC)."]}